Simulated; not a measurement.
{"series": "Guests in place of Cu at the (101)[010] symmetric tilt boundary of CuAl2 (θ phase)", "what_changes": "the guest", "about": "These values are gathered from the members' own records, and the series may have further members that aren't given here. A pair of members is compared in the methods that have both. The methods disagree on it if two put it in opposite orders, each by more than any stated margin, and it's otherwise too close to tell if one is within that margin. Signs are counted likewise. A percentage is null where the mean size is within the margin. Agreement between methods doesn't show that they're right.", "quantities": [{"quantity": "segregation energy, in eV: the guest's lowest form at the boundary less its lowest in the bulk, so negative where it's bound", "methods_and_checks": [{"for": ["Mg in place of Cu", "Al in place of Cu", "Si in place of Cu", "P in place of Cu", "S in place of Cu", "Cl in place of Cu", "Ti in place of Cu", "Ni in place of Cu", "Zn in place of Cu", "Ge in place of Cu", "Zr in place of Cu", "Mo in place of Cu", "Ru in place of Cu", "Ag in place of Cu", "Sn in place of Cu", "Ta in place of Cu", "W in place of Cu"], "about": "r²SCAN relaxations, from a learned potential's search, with the other methods as single points on those structures, scaled to their own lattices. They're at 0 K, with one guest in a small periodic cell. A guest is kept to its named sort of site, in the bulk too, though it may prefer another. In our tests on 6 cases in conducting compounds, twice the area moved the lowest segregation energy by 0.03 eV on average (3% of the mean size, and at most 0.05 eV), and the change in the work of separation by 0.02 eV on average (2% of the mean size, and at most 0.03 eV). Harder searches on other potentials found a form over 0.05 eV lower, in the bulk or at the boundary, in 1 of 20 random cases, and on the faces in 1 of 20. The wider cells were of NiAl, RuAl and TiN, the searches were in those, ZrN and TaN, and neither had a silicide or an antisite. Too few measurements could be compared to pass or fail our segregation energies in conducting compounds. Against the only one, a loosely measured free energy in NiAl, r²SCAN bound the guest too strongly, by 438% of the measured size."}, {"for": ["Mn in place of Cu", "Co in place of Cu"], "about": "r²SCAN relaxations, from a learned potential's search, with the other methods as single points on those structures, scaled to their own lattices. They're at 0 K, with one guest in a small periodic cell. A guest is kept to its named sort of site, in the bulk too, though it may prefer another. In our tests on 6 cases in conducting compounds, twice the area moved the lowest segregation energy by 0.03 eV on average (3% of the mean size, and at most 0.05 eV), and the change in the work of separation by 0.02 eV on average (2% of the mean size, and at most 0.03 eV). Harder searches on other potentials found a form over 0.05 eV lower, in the bulk or at the boundary, in 1 of 20 random cases, and on the faces in 1 of 20. The wider cells were of NiAl, RuAl and TiN, the searches were in those, ZrN and TaN, and neither had a silicide or an antisite. Too few measurements could be compared to pass or fail our segregation energies in conducting compounds. Against the only one, a loosely measured free energy in NiAl, r²SCAN bound the guest too strongly, by 438% of the measured size."}], "members": [{"member": "Mg in place of Cu", "r²SCAN": -0.36, "PBEsol": -0.23, "RPBE": -0.32}, {"member": "Al in place of Cu", "r²SCAN": -0.02, "PBEsol": -0.02, "RPBE": -0.01}, {"member": "Si in place of Cu", "r²SCAN": 0.08, "PBEsol": 0.1, "RPBE": 0.09}, {"member": "P in place of Cu", "r²SCAN": -0.01, "PBEsol": 0.23, "RPBE": 0.04}, {"member": "S in place of Cu", "r²SCAN": -0.55, "PBEsol": -0.61, "RPBE": -0.52}, {"member": "Cl in place of Cu", "note": "A form that counts at the boundary moves three or more of the host's atoms by over 0.6 Å in this narrow cell, so its energy may depend on the coverage. ", "r²SCAN": -1.21, "PBEsol": -1.01, "RPBE": -1.05}, {"member": "Ti in place of Cu", "note": "A form that counts at the boundary moves three or more of the host's atoms by over 0.6 Å in this narrow cell, so its energy may depend on the coverage. ", "r²SCAN": -0.43, "PBEsol": -0.06, "RPBE": -0.23}, {"member": "Mn in place of Cu", "r²SCAN": -0.03, "PBEsol": -0.1, "RPBE": -0.08}, {"member": "Co in place of Cu", "r²SCAN": -0.2, "PBEsol": -0.19, "RPBE": -0.19}, {"member": "Ni in place of Cu", "r²SCAN": -0.1, "PBEsol": -0.1, "RPBE": -0.1}, {"member": "Zn in place of Cu", "r²SCAN": -0.02, "PBEsol": -0.01, "RPBE": -0.02}, {"member": "Ge in place of Cu", "r²SCAN": -0.08, "PBEsol": -0.03, "RPBE": -0.07}, {"member": "Zr in place of Cu", "note": "A form at the boundary that relaxed about 0.2 eV lower isn't counted, since in it the guest and another defect lie apart. A form that counts at the boundary moves three or more of the host's atoms by over 0.6 Å in this narrow cell, so its energy may depend on the coverage. ", "r²SCAN": -1.22, "PBEsol": -0.99, "RPBE": -0.96}, {"member": "Mo in place of Cu", "note": "A form that counts at the boundary moves three or more of the host's atoms by over 0.6 Å in this narrow cell, so its energy may depend on the coverage. In PBEsol and RPBE, at the boundary, there's no value. Another form or spin state lies over 0.05 eV below r²SCAN's lowest there, in those methods.", "r²SCAN": -0.26}, {"member": "Ru in place of Cu", "r²SCAN": -0.27, "PBEsol": -0.25, "RPBE": -0.25}, {"member": "Ag in place of Cu", "r²SCAN": -0.23, "PBEsol": -0.18, "RPBE": -0.19}, {"member": "Sn in place of Cu", "r²SCAN": -0.45, "PBEsol": -0.27, "RPBE": -0.35}, {"member": "Ta in place of Cu", "note": "A form that counts at the boundary moves three or more of the host's atoms by over 0.6 Å in this narrow cell, so its energy may depend on the coverage. ", "PBEsol": -0.28, "RPBE": -0.41}, {"member": "W in place of Cu", "r²SCAN": -0.13, "PBEsol": -0.1, "RPBE": -0.11}]}, {"quantity": "change in the ideal work of separation, in eV for each guest, when the boundary is parted into two free faces, with the guest in its lowest form on or just under either face", "methods_and_checks": [{"for": ["Mg in place of Cu", "Al in place of Cu", "Si in place of Cu", "P in place of Cu", "S in place of Cu", "Cl in place of Cu", "Ti in place of Cu", "Ni in place of Cu", "Zn in place of Cu", "Ge in place of Cu", "Zr in place of Cu", "Mo in place of Cu", "Ru in place of Cu", "Ag in place of Cu", "Sn in place of Cu", "Ta in place of Cu", "W in place of Cu"], "about": "r²SCAN relaxations, from a learned potential's search, with the other methods as single points on those structures, scaled to their own lattices. They're at 0 K, with one guest in a small periodic cell. A guest is kept to its named sort of site, in the bulk too, though it may prefer another. In our tests on 6 cases in conducting compounds, twice the area moved the lowest segregation energy by 0.03 eV on average (3% of the mean size, and at most 0.05 eV), and the change in the work of separation by 0.02 eV on average (2% of the mean size, and at most 0.03 eV). Harder searches on other potentials found a form over 0.05 eV lower, in the bulk or at the boundary, in 1 of 20 random cases, and on the faces in 1 of 20. The wider cells were of NiAl, RuAl and TiN, the searches were in those, ZrN and TaN, and neither had a silicide or an antisite. Too few measurements could be compared to pass or fail our changes to cohesion in conducting compounds. r²SCAN had the right sign for 0 of 2 guests that mechanical tests find to strengthen NiAl's boundaries, or for 2 of 2 with the guest left where the cut finds it. No other compound was checked."}, {"for": ["Mn in place of Cu", "Co in place of Cu"], "about": "r²SCAN relaxations, from a learned potential's search, with the other methods as single points on those structures, scaled to their own lattices. They're at 0 K, with one guest in a small periodic cell. A guest is kept to its named sort of site, in the bulk too, though it may prefer another. In our tests on 6 cases in conducting compounds, twice the area moved the lowest segregation energy by 0.03 eV on average (3% of the mean size, and at most 0.05 eV), and the change in the work of separation by 0.02 eV on average (2% of the mean size, and at most 0.03 eV). Harder searches on other potentials found a form over 0.05 eV lower, in the bulk or at the boundary, in 1 of 20 random cases, and on the faces in 1 of 20. The wider cells were of NiAl, RuAl and TiN, the searches were in those, ZrN and TaN, and neither had a silicide or an antisite. Too few measurements could be compared to pass or fail our changes to cohesion in conducting compounds. r²SCAN had the right sign for 0 of 2 guests that mechanical tests find to strengthen NiAl's boundaries, or for 2 of 2 with the guest left where the cut finds it. No other compound was checked."}], "members": [{"member": "Mg in place of Cu", "r²SCAN": -1.23, "PBEsol": -1.31, "RPBE": -0.96}, {"member": "Al in place of Cu", "r²SCAN": -0.62, "RPBE": -0.42}, {"member": "Si in place of Cu", "r²SCAN": -0.69, "PBEsol": -0.58, "RPBE": -0.52}, {"member": "P in place of Cu", "r²SCAN": -0.98, "PBEsol": -1.02, "RPBE": -0.86}, {"member": "S in place of Cu", "r²SCAN": -1.89, "PBEsol": -1.7, "RPBE": -1.69}, {"member": "Cl in place of Cu", "note": "A form that counts at the boundary moves three or more of the host's atoms by over 0.6 Å in this narrow cell, so its energy may depend on the coverage. ", "r²SCAN": -2.85, "PBEsol": -2.81, "RPBE": -2.73}, {"member": "Ti in place of Cu", "note": "A form that counts at the boundary moves three or more of the host's atoms by over 0.6 Å in this narrow cell, so its energy may depend on the coverage. ", "r²SCAN": -0.17, "PBEsol": -0.31, "RPBE": -0.08}, {"member": "Mn in place of Cu", "r²SCAN": 0.02}, {"member": "Co in place of Cu", "r²SCAN": 0.23, "PBEsol": 0.2, "RPBE": 0.18}, {"member": "Ni in place of Cu", "r²SCAN": 0.12, "PBEsol": 0.1, "RPBE": 0.09}, {"member": "Zn in place of Cu", "r²SCAN": -0.49, "PBEsol": -0.45, "RPBE": -0.44}, {"member": "Ge in place of Cu", "r²SCAN": -1.06, "PBEsol": -0.94, "RPBE": -0.87}, {"member": "Zr in place of Cu", "note": "A form at the boundary that relaxed about 0.2 eV lower isn't counted, since in it the guest and another defect lie apart. A form that counts at the boundary moves three or more of the host's atoms by over 0.6 Å in this narrow cell, so its energy may depend on the coverage. ", "r²SCAN": -0.5, "PBEsol": -0.49, "RPBE": -0.28}, {"member": "Mo in place of Cu", "note": "A form that counts at the boundary moves three or more of the host's atoms by over 0.6 Å in this narrow cell, so its energy may depend on the coverage. In PBEsol and RPBE, at the boundary, there's no value. Another form or spin state lies over 0.05 eV below r²SCAN's lowest there, in those methods. A form that counts on the faces moves three or more of the host's atoms by over 0.6 Å in this narrow cell, so its energy may depend on the coverage. ", "r²SCAN": 0.09}, {"member": "Ru in place of Cu", "r²SCAN": 0.38, "RPBE": 0.3}, {"member": "Ag in place of Cu", "r²SCAN": -0.59, "PBEsol": -0.52, "RPBE": -0.54}, {"member": "Sn in place of Cu", "r²SCAN": -1.79, "PBEsol": -1.78, "RPBE": -1.55}, {"member": "Ta in place of Cu", "note": "A form that counts at the boundary moves three or more of the host's atoms by over 0.6 Å in this narrow cell, so its energy may depend on the coverage. A form that counts on the faces moves three or more of the host's atoms by over 0.6 Å in this narrow cell, so its energy may depend on the coverage. ", "r²SCAN": -0.01, "PBEsol": -0.18, "RPBE": -0.12}, {"member": "W in place of Cu", "r²SCAN": 0.04, "PBEsol": 0.04, "RPBE": 0.05}]}]}